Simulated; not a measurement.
{"formula": "HfTa4Nb2", "space_group": "Ama2", "property": "relaxed structure and formation energy", "method": {"name": "r²SCAN", "program": "dft", "known_error": "On alloys and other crystals with few anions or none in our tests, it missed measured formation enthalpies by 0.05 eV per atom and volumes by 1.5% on average. Its competing phases and elements may have used any of our builds. Put on one zero, their energies agreed within 0.13 meV per atom in nine of ten, but about one magnetic run in fifty ended in another state."}, "notes": ["A learned potential took the relaxation's first steps, and DFT finished it. No distortion of lower symmetry was looked for, except any that an order of spins or orbitals brings, so the crystal may be unstable against one.", "The values with spin–orbit coupling rest on a further run, with no atom moved. All the others leave it out.", "The hull is built from a list of measured and predicted phases of these elements, in the same method. Most of those were relaxed by a learned potential and then loosely by DFT, which in a few left the potential's cell as it was.", "In our tests the cohesive energies of 22 transition metals missed by 0.4 eV per atom on average, and a compound carries its elements' errors in proportion.", "The states at the Fermi level are averaged over about 0.1 eV.", "A label such as Ta1 counts that element's sites, in the structure's order.", "The formation energy is relative to hcp Hf, bcc Ta and bcc Nb.", "Our list of phases has no other structure of this formula, so none was compared."], "structure": {"cell": {"a": 5.07, "b": 13.49, "c": 7.722}, "sites": [["Hf", "4b", 0.25, 0.1486, 0], ["Ta", "4b", 0.25, 0.0586, 0.3731], ["Ta", "4b", 0.25, 0.2067, 0.6355], ["Ta", "4b", 0.25, 0.2926, 0.308], ["Ta", "4b", 0.25, 0.4373, 0.5828], ["Nb", "4a", 0, 0, 0.7273], ["Nb", "4b", 0.25, 0.354, 0.9504]], "relaxed_in": "r²SCAN", "before_relaxation": {"source": "a calculated one from the Alexandria database", "space_group": "Ama2", "cell": {"a": 5.102, "b": 13.537, "c": 7.734}, "sites": [["Hf", "4b", 0.25, 0.1488, 0], ["Ta", "4b", 0.25, 0.0588, 0.3731], ["Ta", "4b", 0.25, 0.2067, 0.6352], ["Ta", "4b", 0.25, 0.293, 0.3082], ["Ta", "4b", 0.25, 0.4378, 0.582], ["Nb", "4a", 0, 0, 0.7273], ["Nb", "4b", 0.25, 0.3543, 0.9502]]}}, "values": {"formation_energy_eV_per_atom": 0.079, "energy_above_hull_meV_per_atom": 86, "cohesive_energy_eV_per_atom": 7.21, "band_gap_eV": 0.0, "states_at_fermi_level_per_eV_per_atom": 0.64, "unenhanced_sommerfeld_coefficient_mJ_per_K2_per_mol_of_atoms": 1.51, "density_g_per_cm3": 13.68, "volume_Å3_per_atom": 18.86, "magnetic_order": "none", "formation_energy_with_spin_orbit_eV_per_atom": 0.078, "band_gap_with_spin_orbit_eV": 0.0, "states_at_fermi_level_with_spin_orbit_per_eV_per_atom": 0.66, "dimensions_of_bonding": 3, "is_polar": true, "nearest_neighbours_Å": {"Nb–Nb": 2.54, "Ta–Ta": 2.78, "Hf–Nb": 2.8}, "neighbours": {"Hf": "3 Nb (1 at 2.80 and 2 at 3.17 Å) and 10 Ta at 2.86 to 3.37 Å", "Ta1": "7 Ta at 2.78 to 3.38 Å, 5 Nb (1 at 2.82, 2 at 2.86 and 2 at 3.12 Å) and 1 Hf at 3.13 Å", "Ta2": "5 Ta at 2.78 to 3.14 Å, 3 Hf (1 at 2.92 and 2 at 3.37 Å) and 5 Nb (2 at 3.02 and 3 at 3.14 Å)", "Ta3": "5 Ta at 2.78 to 3.20 Å, 5 Nb (1 at 2.88, 2 at 3.13 and 2 at 3.40 Å) and 3 Hf (2 at 3.04 and 1 at 3.07 Å)", "Ta4": "7 Ta at 2.78 to 3.38 Å, 3 Hf (2 at 2.86 and 1 at 2.92 Å) and 3 Nb (1 at 3.05 and 2 at 3.14 Å)", "Nb1": "4 Nb (2 at 2.54 and 2 at 3.17 Å, the nearest two 180° apart), 8 Ta (2 at 3.12, 2 at 3.13 and 4 at 3.14 Å) and 2 Hf at 3.17 Å", "Nb2": "1 Hf at 2.80 Å, 10 Ta at 2.82 to 3.40 Å and 2 Nb at 3.17 Å"}, "lowest_mixture_of_other_formulas": [{"formula": "Ta2Nb3", "space_group": "C2/m", "share_of_atoms": 0.476, "formation_energy_eV_per_atom": -0.005, "structure_is_by_analogy": true}, {"formula": "Ta", "space_group": "P-42_1m", "share_of_atoms": 0.381, "formation_energy_eV_per_atom": -0.01, "lies_below_the_elements_reference": true, "structure_is_from": "the Materials Project"}, {"formula": "Hf", "share_of_atoms": 0.143}], "energy_above_that_mixture_meV_per_atom": 86}, "notes_on_the_results": {"notes": ["No lower state came from starting with parallel or opposed spins."]}, "run_times": {"relaxation_and_ground_state": ["The learned potential PET-MAD, first guess at the structure, which DFT may not use (14 atoms): 12 s on 4 vCPUs (AMD EPYC).", "r²SCAN single point, 9 runs (14 atoms): from 15 s (120 k-points, light settings) to 82 s (120 k-points, spin-polarised, light settings) on 4 vCPUs, summing to 6.0 min.", "r²SCAN single point, 4 runs (14 atoms): from 29 s to 37 s (both of those: 120 k-points, spin-polarised, light settings) on 16 vCPUs (Intel Xeon), summing to 2.2 min.", "r²SCAN relaxation (14 atoms, 150 k-points, 6 steps): 28 s on 16 vCPUs (Intel Xeon).", "r²SCAN single point with band energies (14 atoms, 180 k-points, bands at 166 k-points): 19 s on 16 vCPUs (AMD EPYC).", "r²SCAN single point with density of states (14 atoms, 90 k-points, 720-point k-mesh for the density of states): 12 s on 16 vCPUs (AMD EPYC).", "r²SCAN+SOC single point with density of states (14 atoms, 90 k-points, 720-point k-mesh for the density of states): 2.1 min on 16 vCPUs (Intel Xeon).", "Together these used 1.8 vCPU-hours."]}}